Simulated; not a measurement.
{"formula": "V2W2Cr", "space_group": "C2/m", "property": "electric field gradients and quadrupole couplings", "method": {"name": "r²SCAN", "program": "dft", "known_error": "In our tests on 74 crystals, 83 quadrupole couplings of various elements lay typically 10% from the measured ones, and within 25% four times in five, though small ones can be far off."}, "notes": ["The gradients are for atoms at rest. Vzz is the tensor's principal value of largest size. A coupling is the size of eQVzz/h, for the isotope's tabulated quadrupole moment Q (Stone, IAEA, INDC(NDS)-0833, 2021). A site's number counts its element's sites in the structure's order.", "Spin–orbit coupling is left out, which can move the gradients at and beside W. In our tests it moved some heavy elements' by next to nothing, and Bi's in Bi₂Se₃ by over half.", "We haven't compared a gradient at W1 and W2 with measurement, so the known error doesn't cover it.", "The remaining notes are on the crystal's structure and ground state.", "r²SCAN puts the magnetic metals Cr, Fe and Co too low in energy beside many of their compounds, so one that has been made can seem unstable, most of all where that element is among its competing phases."], "caution": "Some of these results are doubtful; see the notes after them.", "values": {"sites": {"V1": {"Vzz_1e21_V_per_m2": 0.97, "asymmetry": 0.21, "Vzz_axis": "towards a neighbouring V", "isotope": "51V", "quadrupole_coupling_size_MHz": 1.22, "highest_NQR_line_MHz": 0.26}, "V2": {"Vzz_1e21_V_per_m2": 0.53, "asymmetry": 0.17, "Vzz_axis": "along its bonds to Cr and V", "isotope": "51V", "quadrupole_coupling_size_MHz": 0.669, "highest_NQR_line_MHz": 0.143}, "W1": {"Vzz_1e21_V_per_m2": -3.41, "asymmetry": 0.3}, "W2": {"Vzz_1e21_V_per_m2": -7.05, "asymmetry": 0.47}, "Cr": {"Vzz_1e21_V_per_m2": 0.42, "asymmetry": 0.07, "isotope": "53Cr", "quadrupole_coupling_size_MHz": 1.52, "highest_NQR_line_MHz": 0.762}}}, "structure": {"cell": {"a": 9.12, "b": 4.254, "c": 7.479, "beta": 106.48}, "sites": [["V", "4i", 0.0451, 0, 0.3469], ["V", "4i", 0.1527, 0, 0.0495], ["W", "4i", 0.3455, 0, 0.4475], ["W", "4i", 0.452, 0, 0.1496], ["Cr", "4i", 0.2502, 0, 0.7504]], "relaxed_in": "r²SCAN", "starting_structure": "a calculated one from the Alexandria database"}, "ground_state": {"method": "r²SCAN", "program": "dft", "energy_above_hull_meV_per_atom": 63, "magnetic_order": "none"}, "notes_on_the_results": {"notes": ["At V2, a coarser mesh of k-points changes the gradient by 6%.", "By Löwdin's projections, V1's d orbitals hold 3.97 electrons, and dxy + dx²−y² − (dxz + dyz)/2 − dz² is +0.03, with z along the axis of Vzz; V2's d orbitals hold 3.91 electrons, and dxy + dx²−y² − (dxz + dyz)/2 − dz² is +0.04, with z along the axis of Vzz. These counts move charge from anions to cations, so they compare only between sites with like neighbours, and to about 0.03 electron. A positive imbalance makes Vzz more positive, but uneven p orbitals, which aren't counted, often outweigh it.", "At W1, W2 and Cr, a coarser mesh of k-points may change the gradient by up to a quarter, or by 0.04 × 10²¹ V/m² where it is small."]}, "run_times": {"this_property": ["r²SCAN single point with electric field gradients, 2 runs (10 atoms): 23 s (1,512 k-points) and 40 s (3,200 k-points) on 16 vCPUs (AMD EPYC).", "r²SCAN single point (10 atoms, 675 k-points): 17 s on 16 vCPUs (AMD EPYC).", "Together these used 21 vCPU-minutes."]}}